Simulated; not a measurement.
{"formula": "Sr5CaMg", "space_group": "P4/mmm", "property": "relaxed structure and formation energy", "method": {"name": "r²SCAN", "program": "dft", "known_error": "On alloys and other crystals with few anions or none in our tests, it missed measured formation enthalpies by 0.05 eV per atom and volumes by 1.5% on average. Its competing phases and elements may have used any of our builds. Put on one zero, their energies agreed within 0.13 meV per atom in nine of ten, but about one magnetic run in fifty ended in another state."}, "notes": ["A learned potential took the relaxation's first steps, and DFT finished it. No distortion of lower symmetry was looked for, except any that an order of spins or orbitals brings, so the crystal may be unstable against one.", "The hull is built from a list of measured and predicted phases of these elements, in the same method. Most of those were relaxed by a learned potential and then loosely by DFT, which in a few left the potential's cell as it was.", "The states at the Fermi level are averaged over about 0.1 eV.", "A label such as Sr1 counts that element's sites, in the structure's order.", "The formation energy is relative to fcc Sr (ferromagnetic in r²SCAN, unlike the real metal; the moments lower that metal by about 8 meV per Sr atom), fcc Ca and hcp Mg.", "Our list of phases has no other structure of this formula, so none was compared."], "caution": "Some of these results are doubtful; see the notes after them.", "values": {"formation_energy_eV_per_atom": 0.067, "energy_above_hull_meV_per_atom": 97, "cohesive_energy_eV_per_atom": 1.76, "band_gap_eV": 0.0, "states_at_fermi_level_per_eV_per_atom": 0.73, "unenhanced_sommerfeld_coefficient_mJ_per_K2_per_mol_of_atoms": 1.72, "density_g_per_cm3": 2.33, "volume_Å3_per_atom": 51.19, "magnetic_order": "antiferromagnetic", "kind_of_order_is_decided_in_this_method": true, "net_moment_μB_per_formula_unit": 0.0, "dimensions_of_bonding": 3, "is_polar": false, "nearest_neighbours_Å": {"Sr–Mg": 3.6, "Sr–Ca": 4.13}, "neighbours": {"Sr1": "4 Ca at 4.13 Å and 8 Sr at 4.30 Å [cuboctahedron]", "Sr2": "2 Mg at 3.60 Å (108° apart), 7 Sr (4 at 4.13, 1 at 4.21 and 2 at 4.30 Å) and 2 Ca at 4.30 Å", "Ca": "12 Sr (4 at 4.13 and 8 at 4.30 Å) [cuboctahedron]", "Mg": "8 Sr at 3.60 Å [cube]"}, "lowest_mixture_of_other_formulas": [{"formula": "Sr", "share_of_atoms": 0.571}, {"formula": "CaMg2", "space_group": "P6_3/mmc", "share_of_atoms": 0.214, "formation_energy_eV_per_atom": -0.131, "structure_is_from": "the Materials Project"}, {"formula": "Sr2Ca", "space_group": "P-3m1", "share_of_atoms": 0.214, "formation_energy_eV_per_atom": -0.01, "structure_is_from": "our own calculations"}], "energy_above_that_mixture_meV_per_atom": 97}, "structure": {"cell": {"a": 5.836, "c": 10.519}, "sites": [["Sr", "1a", 0, 0, 0], ["Sr", "4i", 0, 0.5, 0.2999], ["Ca", "1c", 0.5, 0.5, 0], ["Mg", "1b", 0, 0, 0.5]], "relaxed_in": "r²SCAN", "before_relaxation": {"source": "a calculated one from the Alexandria database", "space_group": "P4/mmm", "cell": {"a": 5.921, "c": 10.109}, "sites": [["Sr", "1a", 0, 0, 0], ["Sr", "4i", 0, 0.5, 0.295], ["Ca", "1c", 0.5, 0.5, 0], ["Mg", "1b", 0, 0, 0.5]]}}, "notes_on_the_results": {"notes": ["DFT often gives a metal weak moments that the real one lacks, so this one's may not be real."]}, "run_times": {"relaxation_and_ground_state": ["The learned potential PET-MAD, first guess at the structure, which DFT may not use (7 atoms): 14 s on 4 vCPUs (AMD EPYC).", "r²SCAN single point, 8 runs: from 6 s (7 atoms, 100 k-points, light settings) to 45 s (14 atoms, 50 k-points, spin-polarised, light settings) on 4 vCPUs, summing to 3.1 min.", "r²SCAN single point, 3 runs (14 atoms, spin-polarised, light settings): from 15 s (54 k-points) to 23 s (64 k-points) on 16 vCPUs (AMD EPYC), summing to 54 s.", "r²SCAN relaxation, 4 runs (spin-polarised): from 15 s (7 atoms, 100 k-points, 5 steps) to 54 s (14 atoms, 144 k-points, 4 steps) on 16 vCPUs (AMD EPYC), summing to 2.5 min.", "r²SCAN single point with band energies (14 atoms, 144 k-points, bands at 44 k-points, spin-polarised): 33 s on 16 vCPUs (AMD EPYC).", "Together these used 77 vCPU-minutes."]}}